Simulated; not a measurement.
{"formula": "C5H5N6NaO", "space_group": "P2_1/c", "property": "band gap", "method": {"name": "HSE06, without phonons or spin–orbit coupling, but for the values that name the coupling", "program": "dft", "known_error": "In our tests on crystals other than halides to which it gave 4 to 6 eV, HSE06 missed 14 measured band gaps by 0.4 eV on average, nearly always too narrow, and 28 edges of absorption by as much, either way."}, "notes": ["Coordinates of k are in the reciprocal axes of the conventional cell."], "values": {"band_gap_eV": 4.54, "gap_type": "direct", "valence_top_at": "zone-boundary point k = (0.5, 0, 0)", "conduction_bottom_at": "zone-boundary point k = (0.5, 0, 0)", "least_direct_gap_eV": 4.54, "band_gap_with_spin_orbit_eV": 4.54}, "structure": {"cell": {"a": 6.19, "b": 9.56, "c": 12.525, "beta": 103.75}, "sites": [["Na", "4e", 0.0731, 0.0464, 0.3634], ["C", "4e", 0.2126, 0.6611, 0.59], ["C", "4e", 0.3968, 0.1585, 0.8794], ["C", "4e", 0.4065, 0.5836, 0.604], ["C", "4e", 0.4125, 0.6376, 0.1117], ["C", "4e", 0.4159, 0.015, 0.6183], ["O", "4e", 0.0527, 0.6109, 0.3226], ["N", "4e", 0.2134, 0.6997, 0.095], ["N", "4e", 0.2345, 0.0945, 0.6096], ["N", "4e", 0.3105, 0.2252, 0.6216], ["N", "4e", 0.392, 0.202, 0.3768], ["N", "4e", 0.4, 0.5933, 0.8653], ["N", "4e", 0.471, 0.7244, 0.8634], ["H", "4e", 0.0616, 0.1655, 0.1544], ["H", "4e", 0.052, 0.6097, 0.5754], ["H", "4e", 0.1896, 0.6656, 0.3409], ["H", "4e", 0.2386, 0.1045, 0.8674], ["H", "4e", 0.4044, 0.0295, 0.1025]], "relaxed_in": "r²SCAN+rVV10", "starting_structure": "a measured one from the Crystallography Open Database"}, "ground_state": {"method": "r²SCAN+rVV10", "program": "dft", "energy_above_hull_meV_per_atom": 229, "band_gap_eV": 3.71, "magnetic_order": "none"}, "notes_on_the_results": {"notes": ["Spin–orbit coupling doesn't change the gap in r²SCAN on this structure, and so is taken not to change HSE06's."]}, "run_times": {"this_property": ["HSE06 single point with band energies (72 atoms, 12 k-points, bands at 6 k-points): 38 s on 32 vCPUs (AMD EPYC).", "r²SCAN single point, 2 runs (72 atoms): 10 s (16 k-points) and 15 s (60 k-points) on 16 vCPUs (AMD EPYC).", "r²SCAN single point with band energies, 2 runs (72 atoms, 16 k-points): 16 s (bands at 17 k-points) and 35 s (bands at 58 k-points) on 16 vCPUs (AMD EPYC).", "r²SCAN+SOC single point with band energies (72 atoms, 16 k-points, with a search for the band edges over many further k-points): 38 s on 16 vCPUs (AMD EPYC).", "Together these used 51 vCPU-minutes.", "Of these, the runs added for a study of the band edges with spin–orbit coupling (methods run: r²SCAN, r²SCAN+SOC) used 30 vCPU-minutes.", "A calculation may also rest on runs that weren't added for it."]}}